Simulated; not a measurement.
{"formula": "La3MgAg4", "space_group": "P4/mmm", "property": "electric field gradients and quadrupole couplings", "method": {"name": "r²SCAN", "program": "dft", "known_error": "In our tests on 74 crystals, 83 quadrupole couplings of various elements lay typically 10% from the measured ones, and within 25% four times in five, though small ones can be far off."}, "notes": ["The gradients are for atoms at rest. Vzz is the tensor's principal value of largest size. A coupling is the size of eQVzz/h, for the isotope's tabulated quadrupole moment Q (Stone, IAEA, INDC(NDS)-0833, 2021). A site's number counts its element's sites in the structure's order."], "caution": "Some of these results are doubtful; see the notes after them.", "values": {"sites": {"Mg": {"Vzz_1e21_V_per_m2": 0.29, "asymmetry": 0.0, "isotope": "25Mg", "quadrupole_coupling_size_MHz": 1.41, "highest_NQR_line_MHz": 0.424}, "La1": {"Vzz_1e21_V_per_m2": -8.05, "asymmetry": 0.0, "Vzz_axis": "along c", "isotope": "139La", "quadrupole_coupling_size_MHz": 40.1, "highest_NQR_line_MHz": 8.59}, "La2": {"Vzz_1e21_V_per_m2": 7.61, "asymmetry": 0.0, "Vzz_axis": "along c", "isotope": "139La", "quadrupole_coupling_size_MHz": 37.9, "highest_NQR_line_MHz": 8.12}, "La3": {"Vzz_1e21_V_per_m2": -3.14, "asymmetry": 0.0, "Vzz_axis": "along c", "isotope": "139La", "quadrupole_coupling_size_MHz": 15.6, "highest_NQR_line_MHz": 3.35}, "Ag": {"Vzz_1e21_V_per_m2": 4.46, "asymmetry": 0.22}}}, "structure": {"cell": {"a": 5.221, "c": 7.497}, "sites": [["Mg", "1a", 0, 0, 0], ["La", "1b", 0, 0, 0.5], ["La", "1c", 0.5, 0.5, 0], ["La", "1d", 0.5, 0.5, 0.5], ["Ag", "4i", 0, 0.5, 0.2324]], "relaxed_in": "r²SCAN", "starting_structure": "a guess, made by putting other elements into a known structure and scaling its cell"}, "ground_state": {"method": "r²SCAN", "program": "dft", "energy_above_hull_meV_per_atom": 59, "magnetic_order": "none"}, "notes_on_the_results": {"notes": ["At Mg and Ag, a coarser mesh of k-points may change the gradient by up to a quarter, or by 0.04 × 10²¹ V/m² where it is small."]}, "run_times": {"this_property": ["r²SCAN single point with electric field gradients (8 atoms, 1,936 k-points): 17 s on 16 vCPUs (AMD EPYC).", "r²SCAN single point with electric field gradients (8 atoms, 864 k-points): 33 s on 4 vCPUs (AMD EPYC).", "Together these used 6.7 vCPU-minutes."]}}